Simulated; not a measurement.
{"formula": "FeTe", "space_group": "Cmme", "property": "relaxed structure and ground state", "method": {"name": "r²SCAN", "program": "VASP 6.6.1", "in_general": "The crystal is relaxed with density functional theory in VASP, a plane-wave PAW code, using r²SCAN, a meta-GGA functional, with spin. DFT starts from a learned potential's guess (PET-MAD or PET-OMat) where that lies near the starting structure, and from the starting structure too where the guess goes far. A few collinear magnetic orders are tried wherever a moment survives, and the relaxation keeps the starting symmetry unless such an order lowers it. All this is at 0 K, for perfectly ordered crystals, without zero-point energy, spin–orbit coupling, a Hubbard U or long-range dispersion forces. VASP gives the energies, forces and stresses, and our own optimiser moves the atoms and the cell, with the stress corrected for the finite cutoff.", "caveats": ["Spin–orbit coupling, which is left out, may narrow or close this gap. In our tests on 257 tellurides, pooled over methods from PBE and r²SCAN to hybrids and G₀W₀, it took 0.2 eV off the gap in the median, and up to 0.6.", "Real crystals have extra Fe between the layers, as in Fe₁.₀₅Te. It is left out here."]}, "caution": "Some of these results are doubtful; see the notes after them.", "values": {"volume_Å3_per_atom": 26.69, "density_g_per_cm3": 5.71, "formation_energy_eV_per_atom": -0.135, "cohesive_energy_eV_per_atom": 3.6, "band_gap_eV": 0.56, "least_direct_gap_eV": 0.58, "magnetic_order": "antiferromagnetic", "net_spin_moment_μB_per_formula_unit": 0.0, "largest_atomic_spin_moment_μB": 3.09}, "structure": {"cell": {"a": 5.542, "b": 5.951, "c": 6.475}, "sites": [["Fe", "4a", 0.25, 0, 0], ["Te", "4g", 0, 0.25, 0.2553]], "relaxed_in": "r²SCAN", "starting_structure": "a calculated one from the Materials Project", "before_relaxation": {"space_group": "P4/nmm", "origin_choice": 2, "cell": {"a": 3.656, "c": 6.515}, "sites": [["Fe", "2a", 0.75, 0.25, 0], ["Te", "2c", 0.25, 0.25, 0.2797]]}}, "notes_on_the_results": {"notes": ["Relaxed FeTe: space group Cmme, 4 atoms in the primitive cell, 26.69 Å³ per atom, 5.71 g/cm³", "The crystal began in space group P4/nmm with 4 atoms in the primitive cell, and lost some of that symmetry.", "Neighbours: Fe has 4 Te at 2.62 Å and 4 Fe (2 at 2.77 and 2 at 2.98 Å) [FeTe₄ tetrahedron, angles 102 to 116°]. Te has 4 Fe at 2.62 Å.", "The strongest bonds, judged by their lengths, form layers, and the shortest contact between those is Te–Te at 4.21 Å.", "Formation energy: −0.135 eV per atom, from ferromagnetic bcc Fe (space group Im-3m) and trigonal Te (space group P3_121).", "Magnetism: antiferromagnetic, with no net moment. Spins are parallel out to 2.77 Å, and opposed in all of the Fe–Fe pairs at 2.98 Å and in all at 4.07 Å. The moments within atomic spheres, whose radii are about 0.4 of each atom's shortest bond and so grow with it, are Fe ±3.09 μB.", "This is the lowest state found from 23 collinear starts. On one structure from earlier in the search, far from the final one, rougher runs with fewer k-points give the states these energies in meV per Fe, by the share of Fe–Fe pairs that are opposed: this order (half at 2.88 Å, all at 4.07 Å, half at 6.43 Å and all at 6.47 Å), −310; half at 2.88 Å, all at 4.07 Å, half at 6.43 Å and none at 6.47 Å, −308; half at 2.88 Å, half at 4.07 Å, half at 6.43 Å and none at 6.47 Å, −200; all at 2.88 Å, none at 4.07 Å, all at 6.43 Å and none at 6.47 Å, −103; parallel, 0. With each relaxed and with the full k-points, this state lies 183 meV per Fe below parallel spins. The list leaves out further states, from −14.1 up. In the list, the states at −200 and 0 are metals.", "Band gap (r²SCAN): 0.56 eV, indirect. The least direct gap is 0.58 eV. That is in the zone of the magnetic cell, which is twice as large as the crystal's primitive cell and folds its bands. Spin–orbit coupling, which is left out, may narrow or close this gap. In our tests on 257 tellurides, pooled over methods from PBE and r²SCAN to hybrids and G₀W₀, it took 0.2 eV off the gap in the median, and up to 0.6."], "on_the_method": {"caveats": ["Its layers, chains or molecules are all but unbound in this functional, so its volume probably depends on where the relaxation stopped."]}}, "run_times": {"this_calculation": ["VASP, r²SCAN single point, 29 runs (light settings): from 43 s (4 atoms, 216 k-points) to 9.8 min (8 atoms, 144 k-points, spin-polarised) on 4 vCPUs, summing to 2.1 h.", "VASP, r²SCAN single point, 2 runs (16 atoms, spin-polarised, light settings): 8.0 min (54 k-points) and 8.2 min (90 k-points) on 16 vCPUs (AMD EPYC).", "The learned potential PET-OMat, finite-difference Hessian to precondition DFT's relaxation, 24 runs: from 8 s to 19 s (both of those: 8 atoms) on 4 vCPUs, summing to 4.9 min.", "VASP, r²SCAN relaxation, 21 runs (spin-polarised): from 5.5 min (4 atoms, 216 k-points, 5 steps) to 2.3 h (16 atoms, 54 k-points, 12 steps) on 16 vCPUs, summing to 15 h.", "VASP, r²SCAN relaxation, 2 runs (4 atoms): 4.2 min (216 k-points, 4 steps) and 10 min (192 k-points, 11 steps) on 4 vCPUs (AMD EPYC).", "VASP, r²SCAN relaxation (8 atoms, 240 k-points, spin-polarised, 4 steps): 19 min on 32 vCPUs (AMD EPYC).", "VASP, r²SCAN single point with band energies (8 atoms, 96 k-points, bands at 132 k-points, spin-polarised): 16 min on 16 vCPUs (Intel Xeon).", "Together these used 276 vCPU-hours."]}}